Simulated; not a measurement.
{"film": "amorphous Nb₂O₅", "guest": "Cr", "method": "Plane-wave PAW DFT in our DFT code, at Γ, in fixed periodic cells with one added atom of the guest. Many starts were proposed by a learned potential, and r²SCAN found every structure here, with a cutoff of 330 eV, coarse grids and a held total spin. Energies are single points at those structures, with a free spin and the program's search for lower electronic states, in r²SCAN, r²SCAN+rVV10 and PBEsol at 570 eV, and in HSE06 and DD-PBE0 at 510 eV. (The cutoffs are smooth, and the program's warnings quote their upper ends, 10% higher.) Another method may prefer another site, spin or path than r²SCAN's. DD-PBE0 is PBE0 with 1/ε∞ of exact exchange, here 0.21. A full shell with a wide gap was tested for a magnetic state only in r²SCAN. There is no spin–orbit coupling, and no thermal or zero-point term. A cell's highest filled and lowest empty Kohn–Sham levels are given where they lie at the guest, shifted for its images, which can put them outside the gap.", "cells": "The film is modelled by 6 periodic cells, with no surface, which were chosen from 8 for a low energy and a wide gap. First the learned potential PET-MAD-S 1.6 quenched them from the melt at a median rate of about 60 K/ps, with springs to keep hot anions from pairing. r²SCAN, in an earlier build of our DFT code, then aged each by keeping whichever of over 100 local disturbances lowered it, and r²SCAN+rVV10 relaxed it to zero stress. This record uses 2 of them.", "check_against_measurements": "We found no measured energy of solution or charge level to check these against. Ten ions' bonds in silica, two silicate glasses and As₂Se₃ were a mean of 3.7% from those in X-ray absorption, and mostly too long, which missed our mark of 3%. The measured ions have compensating charges nearby, which these lack, and six are in a glass of another composition.", "known_errors": "Cells scatter by a median 0.14 eV, and in 10 trials another seed's first search moved the stablest energy by a mean of 0.15 eV (each about 6% of a typical one), and at worst by 0.65 eV. In cells four times as large, 9 energies at charge +1 moved by a mean of 0.02 eV (about 1%), 16 at +2 by 0.10 eV (2%), and 10 at higher charges by 0.25 eV (5%), and at worst by 0.53 eV. About a tenth of charged sites have a potential that is centred away from the guest, and can be further off. VASP's r²SCAN, at the same structures, differed from 21 energies of solution by a mean of 0.04 eV (1.5%). A search twice as hard found a site over 0.1 eV lower for 16 of 81 charges, and ended that much higher for 3. Real films have rarer and deeper sites, and other defects, than a few small cells do, and their density may differ.", "film_alone": {"atoms_in_a_cell": {"Nb": 30, "O": 75}, "density_g_per_cm3": 4.68, "r²SCAN_permittivity_at_Γ_as_a_median_of_three_cells": {"static": 28.26, "optical": 4.8}, "gap_at_Γ_eV": {"r²SCAN": 3.12, "r²SCAN+rVV10": 3.12, "PBEsol": 2.72, "HSE06": 4.12, "DD-PBE0": 4.53}}, "definitions": "An energy of solution is that of moving one atom from its own crystal (antiferromagnetic bcc Cr, relaxed in each semilocal method on a dense mesh), or from the vacuum, to the lowest site found in a cell. Any electrons go to or from the middle of that method's gap. A real contact sets another Fermi level, and each eV higher adds the charge × 1 eV, so a negative energy needn't mean that the metal dissolves. A charge is the whole cell's, and needn't be the guest's oxidation state. Its images are corrected by Kumagai and Oba's scheme. Charges from 0 to +4 were tried. A learned potential relaxed over 100 starts in a cell, in its voids and its bonds, and at each charge r²SCAN relaxed the lowest few and some others. In cell 1 r²SCAN also started from low sites found there for Pt, Fe and Ga. In cell 2 r²SCAN also started from low sites found there for Ru. The guest replaces no atom, so a slow reaction with the film could end lower. A charge has values only if r²SCAN leaves no loose electron, hole or spin in the film in at least half of the cells, though the film's own bonds may take up or give a pair of electrons. A level under 0 or over the gap lies in a band. Two of the film's atoms count as bonded up to 0.33 Å over their covalent radii's sum, unless both are Si, Ge, B or P and they share two or more N, O or C neighbours. A bond is listed as broken or made only if their distance also changes by over 0.5 Å, and a metal's contacts with metals, Si or Ge aren't listed.", "stablest_charge_at_mid-gap": {"r²SCAN": "+3", "r²SCAN+rVV10": "+3", "PBEsol": "+4", "HSE06": "+3", "DD-PBE0": "+3"}, "its_mean_energy_of_solution_eV": {"from_its_crystal": {"r²SCAN": -4.4, "r²SCAN+rVV10": -4.53, "PBEsol": -3.38}, "from_the_free_atom": {"r²SCAN": -7.89, "r²SCAN+rVV10": -8.28, "PBEsol": -8.13, "HSE06": -7.61, "DD-PBE0": -7.56}}, "references'_moments_μB": {"the_free_atom": 6.0, "an_atom_of_its_crystal": {"r²SCAN": 2.4, "r²SCAN+rVV10": 2.4, "PBEsol": 0.0}}, "mean_charge_levels_over_the_valence_edge_eV": {"r²SCAN+rVV10": {"+4/+3": 1.17, "+3/+2": 2.79}, "PBEsol": {"+4/+3": 1.6, "+3/+2": 2.73}, "HSE06": {"+4/+3": 1.68, "+3/+2": 3.31}, "DD-PBE0": {"+4/+3": 1.94, "+3/+2": 3.49}}, "methods_agree_on": {"the_stablest_charge": false, "the_sign_from_its_crystal": true, "the_sign_from_the_free_atom": true}, "by_charge": {"+3": {"mean_from_its_crystal_eV": {"r²SCAN": -4.4, "r²SCAN+rVV10": -4.53, "PBEsol": -3.14}, "mean_from_the_free_atom_eV": {"r²SCAN": -7.89, "r²SCAN+rVV10": -8.28, "PBEsol": -7.89, "HSE06": -7.61, "DD-PBE0": -7.56}, "r²SCAN_lowest_sites": {"cell 1": {"from_its_crystal_eV": -4.4, "charge_correction_in_that_eV": 0.42, "film's_bonds_changed": {"broken": {"Nb–O": 2}, "made": {"Nb–O": 6}}, "guest's_Bader_charge_e": 1.9, "cell's_moment_μB": 3.0, "guest's_Hirshfeld_moment_μB": 2.66, "highest_filled_level": {"over_the_film's_valence_edge_eV": 0.63, "share_on_the_guest": 0.58}}, "cell 2": {"charge_correction_in_that_eV": 0.46, "film's_bonds_changed": {"broken": {"Nb–O": 10}, "made": {"Nb–O": 9}}, "neighbours_Å": "O 1.95, O 1.97, O 1.98, O 2.00, O 2.03, O 2.05", "guest's_Bader_charge_e": 1.91, "cell's_moment_μB": 3.0, "guest's_Hirshfeld_moment_μB": 2.68, "highest_filled_level": {"over_the_film's_valence_edge_eV": 0.38, "share_on_the_guest": 0.66}}}}, "+4": {"mean_from_its_crystal_eV": {"r²SCAN": -4.03, "r²SCAN+rVV10": -4.14, "PBEsol": -3.38}, "mean_from_the_free_atom_eV": {"r²SCAN": -7.52, "r²SCAN+rVV10": -7.89, "PBEsol": -8.13, "HSE06": -7.23, "DD-PBE0": -7.23}, "r²SCAN_lowest_sites": {"cell 1": {"from_its_crystal_eV": -4.05, "charge_correction_in_that_eV": 0.6, "film's_bonds_changed": {"broken": {"Nb–O": 2}, "made": {"Nb–O": 5}}, "guest's_Bader_charge_e": 2.03, "cell's_moment_μB": 2.0, "guest's_Hirshfeld_moment_μB": 1.83, "highest_filled_level": {"over_the_film's_valence_edge_eV": 0.53, "share_on_the_guest": 0.58}, "lowest_empty_level": {"over_the_film's_valence_edge_eV": 2.2, "share_on_the_guest": 0.56}}, "cell 2": {"charge_correction_in_that_eV": 0.62, "film's_bonds_changed": {"broken": {"Nb–O": 1}, "made": {"Nb–O": 1}}, "neighbours_Å": "O 1.76, O 1.77, O 1.81, O 1.90, O 1.97", "guest's_Bader_charge_e": 2.02, "cell's_moment_μB": 2.0, "guest's_Hirshfeld_moment_μB": 1.82, "highest_filled_level": {"over_the_film's_valence_edge_eV": 0.33, "share_on_the_guest": 0.58}, "lowest_empty_level": {"over_the_film's_valence_edge_eV": 1.96, "share_on_the_guest": 0.48}}}}}, "charges_with_no_value": {"0": "In r²SCAN an electron lies in the film, away from the guest, in most or all of the cells.", "+1": "In r²SCAN an electron lies in the film, away from the guest, in most or all of the cells."}, "doubts": ["Some of these results are doubtful; see the notes after them."], "notes_on_the_results": {"doubts": ["At charge +2 in cell 2, in r²SCAN, r²SCAN+rVV10, PBEsol, HSE06 and DD-PBE0, an electron lies in the film, away from the guest.", "At charge +2 in cell 2, the film ends 0.89 eV lower in r²SCAN once the guest is taken out again, and that gain isn't counted.", "At charge +2, the cells' sites rank quite differently in HSE06 and DD-PBE0 than in r²SCAN, so the mean there is probably too high, and its levels unsure.", "At charge +3 in cell 2, the film ends 0.89 eV lower in r²SCAN once the guest is taken out again, and that gain isn't counted.", "At charge +3, the cells' sites rank quite differently in PBEsol than in r²SCAN, so the mean there is probably too high, and its levels unsure.", "At charge +4 in cell 2, a site that was lower only by the film's own settling was passed over."]}, "run_times": ["the guest's starting places, by geometry alone, 2 runs: 5 to 7 s each on 4 vCPUs (AMD EPYC, AMD EPYC 9755).", "relaxations with a learned potential, and not DFT, 20 runs (106 atoms): 5 to 22 s each on one shared H100.", "relaxations at each charge, in r²SCAN at the searches' cutoff, in our DFT code (106 atoms): 233 s on one H200.", "relaxations at each charge, in r²SCAN at the searches' cutoff, in our DFT code, 9 runs (106 atoms): 236 to 2,544 s each on 4 vCPUs (AMD EPYC 9755).", "relaxations of the film with the guest taken out, in r²SCAN at the searches' cutoff, in our DFT code, 6 runs (105 atoms): 101 to 535 s each on 4 vCPUs (AMD EPYC 9755).", "single points in r²SCAN, with the search for lower states, in our DFT code, 6 runs (105 atoms): 87 to 329 s each on 8 vCPUs (AMD EPYC 9755).", "single points in r²SCAN, then r²SCAN+rVV10, then PBEsol, with the search for lower states, in our DFT code, 10 runs (105 to 106 atoms): 90 to 497 s each on 8 vCPUs (AMD EPYC, AMD EPYC 9755, Intel Xeon).", "single points in HSE06, then DD-PBE0, with the search for lower states, in our DFT code, 2 runs (105 atoms): 14 to 19 s each on one H200.", "single points in HSE06, then DD-PBE0, with the search for lower states, in our DFT code, 7 runs (106 atoms): 26 to 45 s each on one H100.", "relaxations at each charge, in r²SCAN at the searches' cutoff, in our DFT code (106 atoms): 235 s on one H100.", "single points in HSE06, then DD-PBE0, with the search for lower states, in our DFT code (106 atoms): 1,078 s on 16 vCPUs (AMD EPYC 9755).", "the free atom in r²SCAN, in our DFT code (1 atoms): 26 s on 8 vCPUs (AMD EPYC).", "the free atom in r²SCAN+rVV10, in our DFT code (1 atoms): 35 s on 8 vCPUs (AMD EPYC).", "the free atom in PBEsol, in our DFT code (1 atoms): 19 s on 8 vCPUs (AMD EPYC).", "the free atom in HSE06, in our DFT code (1 atoms): 29 s on 8 vCPUs (AMD EPYC).", "the free atom in DD-PBE0, in our DFT code (1 atoms): 35 s on 8 vCPUs (AMD EPYC).", "the guest's own crystal, relaxed in r²SCAN, in our DFT code (2 atoms): 11 s on 8 vCPUs (AMD EPYC).", "the guest's own crystal, relaxed in r²SCAN+rVV10, in our DFT code (2 atoms): 11 s on 8 vCPUs (AMD EPYC).", "the guest's own crystal, relaxed in PBEsol, in our DFT code (2 atoms): 16 s on 8 vCPUs (AMD EPYC)."]}